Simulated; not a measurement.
{"formula": "Ni2Cu3Ga", "space_group": "Cmcm", "property": "relaxed structure and formation energy", "method": {"name": "r²SCAN", "program": "dft", "known_error": "On alloys and other crystals with few anions or none in our tests, it missed measured formation enthalpies by 0.05 eV per atom and volumes by 1.5% on average. Its competing phases and elements may have used any of our builds. Put on one zero, their energies agreed within 0.13 meV per atom in nine of ten, but about one magnetic run in fifty ended in another state."}, "notes": ["A learned potential took the relaxation's first steps, and DFT finished it. No distortion of lower symmetry was looked for, except any that an order of spins or orbitals brings, so the crystal may be unstable against one.", "The hull is built from a list of measured and predicted phases of these elements, in the same method. Most of those were relaxed by a learned potential and then loosely by DFT, which in a few left the potential's cell as it was.", "In our tests the cohesive energies of 22 transition metals missed by 0.4 eV per atom on average, and a compound carries its elements' errors in proportion.", "The states at the Fermi level are averaged over about 0.1 eV.", "A label such as Ni1 counts that element's sites, in the structure's order.", "The formation energy is relative to ferromagnetic fcc Ni, fcc Cu and α-Ga.", "Our list of phases has no other structure of this formula, so none was compared."], "values": {"formation_energy_eV_per_atom": -0.104, "energy_above_hull_meV_per_atom": 70, "cohesive_energy_eV_per_atom": 4.08, "band_gap_eV": 0.0, "states_at_fermi_level_per_eV_per_atom": 0.41, "unenhanced_sommerfeld_coefficient_mJ_per_K2_per_mol_of_atoms": 0.98, "density_g_per_cm3": 9.15, "volume_Å3_per_atom": 11.42, "magnetic_order": "none", "dimensions_of_bonding": 3, "is_polar": false, "nearest_neighbours_Å": {"Cu–Cu": 2.47, "Ni–Ga": 2.47}, "neighbours": {"Ni1": "4 Ga at 2.50 Å, 6 Cu (4 at 2.52 and 2 at 2.59 Å) and 2 Ni at 2.63 Å [cuboctahedron]", "Ni2": "2 Ga at 2.47 Å, 8 Cu (4 at 2.49, 2 at 2.50 and 2 at 2.56 Å) and 2 Ni at 2.63 Å [anticuboctahedron]", "Cu1": "6 Cu (4 at 2.48 and 2 at 2.63 Å), 4 Ni (2 at 2.50 and 2 at 2.59 Å) and 2 Ga at 2.55 Å [anticuboctahedron]", "Cu2": "6 Cu (2 at 2.47, 2 at 2.48 and 2 at 2.63 Å), 5 Ni (2 at 2.49, 2 at 2.52 and 1 at 2.56 Å) and 1 Ga at 2.58 Å [cuboctahedron]", "Ga": "6 Ni (2 at 2.47 and 4 at 2.50 Å), 4 Cu (2 at 2.55 and 2 at 2.58 Å) and 2 Ga at 2.63 Å [anticuboctahedron]"}, "lowest_mixture_of_other_formulas": [{"formula": "Ni2CuGa", "space_group": "I4/mmm", "share_of_atoms": 0.667, "formation_energy_eV_per_atom": -0.26, "structure_is_from": "our own calculations"}, {"formula": "Cu", "share_of_atoms": 0.333}], "energy_above_that_mixture_meV_per_atom": 70}, "structure": {"cell": {"a": 2.628, "b": 12.796, "c": 8.155}, "sites": [["Ni", "4a", 0, 0, 0], ["Ni", "4c", 0, 0.2092, 0.25], ["Cu", "4c", 0, 0.8751, 0.25], ["Cu", "8f", 0, 0.3316, 0.0012], ["Ga", "4c", 0, 0.5459, 0.25]], "relaxed_in": "r²SCAN", "before_relaxation": {"source": "a calculated one from the Alexandria database", "space_group": "Cmcm", "cell": {"a": 2.66, "b": 12.981, "c": 8.264}, "sites": [["Ni", "4a", 0, 0, 0], ["Ni", "4c", 0, 0.2096, 0.25], ["Cu", "4c", 0, 0.8756, 0.25], ["Cu", "8f", 0, 0.3316, 0.0013], ["Ga", "4c", 0, 0.5465, 0.25]]}}, "notes_on_the_results": {"notes": ["No lower state came from starting with parallel or opposed spins."]}, "run_times": {"relaxation_and_ground_state": ["The learned potential PET-OMat, first guess at the structure, which DFT may not use (12 atoms): 8 s on 4 vCPUs (AMD EPYC).", "r²SCAN single point, 7 runs (12 atoms): from 12 s (240 k-points, light settings) to 41 s (240 k-points, spin-polarised, light settings) on 4 vCPUs (Intel Xeon), summing to 3.1 min.", "r²SCAN single point, 5 runs (spin-polarised, light settings): from 18 s (12 atoms, 240 k-points) to 37 s (24 atoms, 120 k-points) on 16 vCPUs (Intel Xeon), summing to 2.3 min.", "r²SCAN relaxation (12 atoms, 270 k-points, 6 steps): 15 s on 16 vCPUs (Intel Xeon).", "r²SCAN single point with band energies (12 atoms, 360 k-points, bands at 295 k-points): 25 s on 16 vCPUs (Intel Xeon).", "Together these used 60 vCPU-minutes."]}}